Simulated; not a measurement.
{"material": "amorphous SiO₂/largely crystalline HfO₂ with an oxide layer of Ga", "family": "dipole layers between amorphous silica and largely crystalline hafnia", "design": {"dopant": "Ga", "codopant": null, "share": 50}, "added_cations_1e14_per_cm2": {"Ga": 7.26}, "method": "Learned potentials made this structure. NEP89 quenched the two films, and PET-MAD relaxed them, and then, with every mass set to 25 u, melted the middle of the stack at 5000 K, held it at 3200 K for 4.5 ps, cooled it to 1400 K in 9 ps and then to 100 K, and relaxed it. r²SCAN at 500 eV (PAW, Γ point, dipole correction) then relaxed it for up to 12 steps, towards 0.12 eV/Å. Atoms tagged 0 stayed where the potentials put them, and those tagged 2 moved as one body. The undoped stacks' and crystalline oxides' values were calculated beforehand in the DFT code, with the same PAW files. A threshold shift is the vacuum step of a blank, which is the same stack with a layer of HfO₂, less this stack's.", "check_against_measurements": "This method missed its check: for six elements, differences between mean shifts were 0.32 V off, where 0.25 was allowed and predicting no change gives 0.44. That supports a large change's direction, and not its size. The other quantities are unchecked. No measured shift was compared for Ga.", "limits": "There is no silicon channel, gate metal or fixed charge, and the layer was put at the interface by hand. The potentials have no explicit long-range electrostatics. PET-MAD's energies favour large dipoles more than r²SCAN's do, so it probably exaggerates differences between layers. The slab's free faces can set its gap. The melt's height is fixed by an assumed volume for each oxide, which the added thickness mostly repeats.", "note": "This is one small glass. Its step scatters from glass to glass by 0.6 to 1.2 V, depending on the layer, so only the mean of many is a prediction. A state's shares are as the DFT code divides it among the atoms, and another division would give other shares.", "zero_of_the_shifts": "The blank only adds HfO₂ to HfO₂, which should shift nothing, yet its vacuum step lies 0.26 ± 0.05 V from that of the stack with no layer, for an unknown cause. So the zero of these shifts is unsure by about that much, and those from the blank were mostly more negative than the measured ones.", "threshold_shift_of_all_cells_V": {"mean": 0.137, "standard_error": 0.067, "cells": 128, "mean_from_the_stack_with_no_layer": 0.402}, "r2SCAN": {"vacuum_step_hafnia_less_silica_eV": -1.043, "slab_gap_eV": 3.994, "highest_filled_state_shares": {"Si": 0.0, "O": 0.95, "Hf": 0.05, "Ga": 0.0}, "lowest_empty_state_shares": {"Si": 0.02, "O": 0.55, "Hf": 0.21, "Ga": 0.22}, "threshold_shift_V": -0.361, "largest_force_left_eV_per_angstrom": 0.104, "dopants": {"Ga": {"effective_coordination_number": 4.18, "oxygen_bond_angstrom": 1.874, "share_of_its_oxygens_on_Si": 0.3, "share_of_its_oxygens_on_Hf": 0.8}}, "Si_O_Si_bridges": 43, "oxygens_on_one_Si": 10, "O_O_bonds": 0}, "structure_from_the_learned_potentials": {"cell_angstrom": [10.5, 10.5, 28.0], "elements": "Si O Si O O Si Si O Si O O O O Si O Si O O O O Si O Si O O Si Si Si O O O O Si O O Si O O O Si O O O Si O Si O O O O O O O Si Si O O O O O O O Si Si Si O Si O O Si O O O Hf O O O Hf Hf O Hf O O O O O O O O O O Hf O O O Hf O O O Hf O O O O O Hf O O O Hf O Hf O Hf Hf O Hf O O O O O Hf Hf O Hf Hf O O O Hf O Hf Hf O O Hf O O O Hf O Hf Hf O O O O Ga O Ga Ga Ga O O Ga Ga O O Ga Ga O O O", "tags": "00001100011011111111101000011110101011010100110101001100111000000000110012211121221212212221111111212211222122122122121112221111221221122122211111111111111111111111", "positions_angstrom": [[4.75, 7.036, 8.428], [2.42, 5.132, 5.682], [0.911, 1.338, 5.947], [9.968, 1.146, 5.178], [8.533, 9.662, 14.221], [7.354, 5.679, 9.101], [4.015, 5.354, 6.06], [6.361, 6.863, 8.638], [9.177, 10.267, 5.611], [10.171, 7.936, 9.628], [5.452, 0.946, 11.637], [8.077, 5.046, 7.781], [3.037, 1.883, 11.055], [4.116, 0.717, 10.73], [6.413, 4.654, 9.945], [9.531, 7.124, 10.881], [2.959, 4.428, 10.091], [6.311, 7.012, 14.55], [4.502, 0.814, 9.158], [2.076, 8.75, 9.306], [1.612, 4.668, 9.204], [4.184, 5.686, 7.669], [3.064, 8.358, 10.545], [8.884, 2.545, 7.893], [4.571, 6.675, 5.272], [6.017, 2.934, 6.035], [1.333, 4.062, 6.276], [6.902, 1.441, 11.165], [0.088, 6.246, 11.816], [6.585, 5.32, 12.625], [3.618, 9.76, 11.093], [9.097, 10.41, 7.251], [9.683, 1.006, 11.35], [2.568, 8.235, 5.291], [4.44, 2.478, 14.686], [8.727, 3.839, 6.92], [8.934, 8.158, 11.991], [7.005, 1.294, 9.548], [7.56, 3.459, 5.83], [5.98, 5.501, 14.15], [10.188, 4.301, 6.282], [8.138, 0.599, 11.724], [1.618, 2.688, 5.441], [0.97, 7.788, 8.644], [1.432, 6.234, 8.8], [9.541, 9.225, 13.051], [4.386, 8.223, 7.368], [10.406, 10.322, 12.174], [6.209, 0.022, 7.287], [9.872, 0.939, 9.746], [0.701, 8.116, 7.109], [10.209, 9.089, 5.091], [0.431, 4.097, 10.157], [3.241, 3.468, 11.345], [6.171, 10.5, 5.657], [0.667, 1.459, 7.547], [8.42, 6.168, 10.225], [4.751, 3.723, 11.787], [4.193, 7.392, 9.886], [5.818, 1.536, 5.196], [7.659, 10.104, 5.081], [1.819, 3.884, 7.797], [4.148, 8.184, 5.745], [5.887, 1.155, 8.397], [1.2, 8.951, 5.805], [4.926, 4.071, 5.642], [9.696, 1.158, 8.137], [5.078, 9.391, 5.156], [10.011, 2.392, 12.178], [6.246, 4.239, 11.493], [1.77, 10.483, 5.817], [5.759, 2.565, 7.606], [1.644, 7.949, 19.26], [4.294, 2.448, 22.495], [0.294, 9.452, 20.906], [2.509, 0.857, 16.494], [0.002, 1.109, 14.991], [2.772, 7.711, 17.572], [6.96, 7.698, 21.392], [1.183, 8.982, 16.958], [4.297, 5.947, 22.494], [3.151, 0.699, 22.916], [8.983, 9.661, 17.29], [5.593, 7.697, 22.864], [4.145, 0.796, 18.99], [0.296, 5.95, 20.906], [5.545, 9.451, 20.908], [7.633, 1.774, 14.753], [0.342, 4.198, 22.861], [8.07, 2.448, 21.103], [8.073, 5.949, 21.101], [4.148, 0.523, 15.211], [4.416, 8.2, 18.661], [9.605, 7.637, 18.928], [4.121, 3.113, 17.723], [5.549, 6.2, 18.834], [5.72, 1.007, 16.568], [1.257, 0.538, 19.171], [8.401, 4.199, 22.914], [9.438, 2.567, 14.32], [5.542, 2.45, 20.908], [3.153, 7.7, 22.916], [2.688, 10.433, 14.028], [10.274, 4.379, 13.755], [0.291, 2.448, 20.903], [9.546, 2.448, 22.491], [3.15, 4.199, 22.919], [5.748, 9.941, 14.552], [5.592, 4.198, 22.864], [9.549, 9.448, 22.494], [6.678, 0.559, 19.236], [9.546, 5.948, 22.491], [0.344, 0.7, 22.863], [8.113, 4.566, 17.187], [1.709, 4.199, 21.39], [2.823, 9.45, 21.104], [1.222, 10.112, 15.224], [5.545, 5.948, 20.907], [6.897, 7.692, 19.273], [1.254, 5.974, 17.505], [1.864, 3.65, 18.942], [8.403, 0.701, 22.919], [4.296, 9.449, 22.493], [6.959, 0.699, 21.393], [6.364, 4.29, 19.238], [0.164, 9.366, 18.694], [8.113, 7.738, 17.551], [7.103, 2.857, 17.243], [2.82, 2.45, 21.105], [2.824, 5.948, 21.104], [5.746, 2.327, 18.666], [5.593, 0.7, 22.865], [1.709, 0.698, 21.389], [0.34, 5.32, 15.614], [6.763, 4.411, 15.112], [8.071, 9.449, 21.11], [1.711, 7.699, 21.39], [1.576, 6.368, 14.541], [8.402, 7.696, 22.918], [0.344, 7.7, 22.862], [6.959, 4.199, 21.39], [9.56, 3.668, 16.017], [7.472, 10.402, 15.733], [2.574, 1.76, 18.297], [0.338, 8.619, 13.896], [3.717, 8.689, 16.003], [2.275, 3.854, 12.64], [7.2, 2.94, 11.7], [5.38, 8.273, 15.357], [4.387, 5.297, 14.247], [2.717, 4.51, 17.56], [0.351, 4.225, 11.989], [0.018, 6.006, 18.987], [2.475, 7.581, 11.791], [9.26, 4.752, 18.71], [6.173, 2.692, 15.559], [5.271, 9.779, 19.09], [3.859, 5.945, 17.704], [6.79, 6.12, 17.296], [1.268, 7.209, 13.014], [3.228, 3.942, 14.371], [2.079, 4.03, 15.833], [9.209, 6.357, 16.375], [6.605, 8.819, 16.703]]}, "structure_after_r2SCAN": {"cell_angstrom": [10.5, 10.5, 28.0], "elements": "Si O Si O O Si Si O Si O O O O Si O Si O O O O Si O Si O O Si Si Si O O O O Si O O Si O O O Si O O O Si O Si O O O O O O O Si Si O O O O O O O Si Si Si O Si O O Si O O O Hf O O O Hf Hf O Hf O O O O O O O O O O Hf O O O Hf O O O Hf O O O O O Hf O O O Hf O Hf O Hf Hf O Hf O O O O O Hf Hf O Hf Hf O O O Hf O Hf Hf O O Hf O O O Hf O Hf Hf O O O O Ga O Ga Ga Ga O O Ga Ga O O Ga Ga O O O", "tags": "00001100011011111111101000011110101011010100110101001100111000000000110012211121221212212221111111212211222122122122121112221111221221122122211111111111111111111111", "positions_angstrom": [[4.75, 7.036, 8.428], [2.42, 5.132, 5.682], [0.911, 1.338, 5.947], [9.968, 1.146, 5.178], [8.436, 9.53, 14.125], [7.326, 5.65, 9.078], [4.015, 5.354, 6.06], [6.361, 6.863, 8.638], [9.177, 10.267, 5.611], [10.128, 7.904, 9.567], [5.433, 0.957, 11.606], [8.077, 5.046, 7.781], [3.001, 1.855, 10.993], [4.103, 0.706, 10.693], [6.374, 4.594, 9.86], [9.507, 7.065, 10.81], [2.952, 4.428, 10.042], [6.316, 6.958, 14.434], [4.494, 0.811, 9.128], [2.054, 8.749, 9.336], [1.605, 4.682, 9.174], [4.184, 5.686, 7.669], [3.07, 8.344, 10.551], [8.884, 2.545, 7.893], [4.571, 6.675, 5.272], [6.017, 2.934, 6.035], [1.333, 4.062, 6.276], [6.897, 1.423, 11.152], [0.113, 6.222, 11.698], [6.53, 5.327, 12.494], [3.652, 9.74, 11.068], [9.097, 10.41, 7.251], [9.678, 0.902, 11.305], [2.568, 8.235, 5.291], [4.354, 2.422, 14.41], [8.727, 3.839, 6.92], [8.831, 8.06, 11.901], [7.008, 1.285, 9.539], [7.56, 3.459, 5.83], [5.936, 5.463, 14.023], [10.188, 4.301, 6.282], [8.122, 0.565, 11.704], [1.618, 2.688, 5.441], [0.97, 7.788, 8.644], [1.451, 6.245, 8.78], [9.453, 9.093, 12.975], [4.386, 8.223, 7.368], [10.351, 10.18, 12.109], [6.209, 0.022, 7.287], [9.867, 0.849, 9.713], [0.701, 8.116, 7.109], [10.209, 9.089, 5.091], [0.398, 4.084, 10.064], [3.218, 3.438, 11.268], [6.171, 10.5, 5.657], [0.667, 1.459, 7.547], [8.41, 6.076, 10.196], [4.732, 3.666, 11.705], [4.182, 7.372, 9.879], [5.818, 1.536, 5.196], [7.659, 10.104, 5.081], [1.819, 3.884, 7.797], [4.148, 8.184, 5.745], [5.887, 1.155, 8.397], [1.2, 8.951, 5.805], [4.926, 4.071, 5.642], [9.696, 1.158, 8.137], [5.078, 9.391, 5.156], [10.055, 2.294, 12.068], [6.218, 4.202, 11.411], [1.77, 10.483, 5.817], [5.759, 2.565, 7.606], [1.573, 7.78, 18.894], [4.248, 2.255, 22.12], [0.247, 9.259, 20.532], [2.444, 0.762, 16.207], [-0.174, 1.033, 14.812], [2.679, 7.569, 17.191], [6.914, 7.505, 21.017], [1.108, 8.87, 16.642], [4.25, 5.754, 22.119], [3.104, 0.506, 22.542], [8.903, 9.565, 17.031], [5.547, 7.503, 22.49], [4.093, 0.602, 18.646], [0.25, 5.757, 20.532], [5.498, 9.258, 20.533], [7.497, 1.661, 14.438], [0.295, 4.005, 22.486], [8.024, 2.255, 20.728], [8.026, 5.755, 20.726], [4.052, 0.442, 14.869], [4.33, 8.014, 18.292], [9.503, 7.497, 18.595], [4.065, 3.001, 17.467], [5.442, 6.05, 18.474], [5.55, 0.946, 16.308], [1.217, 0.376, 18.826], [8.354, 4.005, 22.54], [9.289, 2.502, 14.119], [5.495, 2.256, 20.533], [3.106, 7.506, 22.541], [2.543, 10.429, 13.728], [10.113, 4.343, 13.556], [0.244, 2.254, 20.529], [9.499, 2.254, 22.116], [3.103, 4.006, 22.544], [5.695, 9.895, 14.3], [5.545, 4.004, 22.489], [9.502, 9.254, 22.12], [6.64, 0.356, 18.856], [9.499, 5.754, 22.117], [0.298, 0.506, 22.489], [7.978, 4.388, 17.013], [1.663, 4.005, 21.016], [2.776, 9.256, 20.73], [1.129, 10.103, 14.986], [5.498, 5.755, 20.532], [6.794, 7.54, 18.925], [1.173, 5.83, 17.229], [1.811, 3.534, 18.7], [8.356, 0.507, 22.544], [4.25, 9.255, 22.118], [6.913, 0.505, 21.018], [6.391, 4.123, 18.797], [0.088, 9.223, 18.369], [8.015, 7.621, 17.225], [7.16, 2.561, 16.92], [2.773, 2.256, 20.731], [2.777, 5.754, 20.73], [5.704, 2.116, 18.295], [5.546, 0.507, 22.491], [1.662, 0.504, 21.014], [0.216, 5.185, 15.409], [6.708, 4.306, 14.916], [8.025, 9.256, 20.736], [1.664, 7.505, 21.015], [1.57, 6.215, 14.424], [8.356, 7.502, 22.543], [0.297, 7.506, 22.488], [6.912, 4.005, 21.015], [9.466, 3.537, 15.812], [7.403, 10.387, 15.597], [2.532, 1.629, 18.022], [0.246, 8.478, 13.81], [3.622, 8.635, 15.666], [2.22, 3.836, 12.522], [7.203, 2.931, 11.673], [5.318, 8.251, 15.1], [4.345, 5.267, 14.138], [2.63, 4.378, 17.302], [0.328, 4.165, 11.877], [-0.067, 5.88, 18.664], [2.518, 7.573, 11.811], [9.23, 4.574, 18.437], [6.073, 2.588, 15.268], [5.245, 9.57, 18.695], [3.779, 5.798, 17.315], [6.708, 5.998, 16.983], [1.251, 7.13, 12.943], [3.165, 3.92, 14.224], [1.962, 3.842, 15.618], [9.108, 6.211, 16.129], [6.475, 8.802, 16.515]]}, "run_times": ["melt and quench of 2 cells with the learned potential PET-MAD, 64 runs (164 atoms): 2,658 to 6,344 s each on 4 vCPUs (AMD EPYC, Intel Xeon).", "r²SCAN relaxation, 128 runs (164 atoms): 89 to 1,094 s each on 16 vCPUs (AMD EPYC, Intel Xeon).", "HSE06 single point, 4 runs (164 atoms): 358 to 728 s each on 16 vCPUs (AMD EPYC, Intel Xeon)."]}